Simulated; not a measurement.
{"formula": "GdAg3Te3", "space_group": "R-3", "property": "orbital make-up of the electronic states", "method": {"name": "r²SCAN+rVV10, with Löwdin's projections of the states", "program": "our DFT code", "known_error": "In our tests on 61 crystals, our DFT code and VASP agreed within 0.05 eV on a centre and 1 point on a share nine times in ten, but another choice of orbitals often changes a share by 10 to 60% of itself, and typically moves a centre by 0.1 eV, or by 0.3 for an early metal's d and 0.7 for a metal's p."}, "notes": ["Our DFT code projects the states on free atoms' orbitals, made orthogonal by Löwdin's method, and our own script averages over energy, so counts and shares are approximate.", "A shell's centre is the mean energy of the middle 80% of its filled states, over all its element's atoms, and its marks are the means around their 10% and 90% points. Its count includes its share of the bonds, so a formally empty shell has one too.", "r²SCAN puts Gd's filled 4f states about 3 eV too high, and its empty ones too low.", "Energies are from the valence-band top, and states are counted down to −12 eV, or −17 for Gd 5d, Te 5s and Te 5p. A shell may have gaps between its marks, so its centre is a mean and needn't be a level. Weight in a distant band can pull a mark far out, and the centre too.", "The shares of the highest filled and the lowest empty state are means over any states that are degenerate with them. Those within 0.3 eV can differ, since a flatter band nearby can outweigh that state.", "The rest of the states lies in shells that aren't named, such as most elements' outer s, or in no orbital, as between the atoms. Most metals' empty p shells aren't projected on, so their neighbours' counts and shares take in part of that weight.", "The d shell of Gd is wide enough to take in part of the neighbours' states, so its weight in the filled states can be too high.", "These states are calculated without spin–orbit coupling, which would split Gd 4f and Te 5p.", "The remaining notes are on the crystal's structure and ground state.", "The gap in r²SCAN+rVV10 is typically 20 to 30% too narrow, by our tests.", "With spin–orbit coupling a gap in r²SCAN+rVV10 is usually too narrow, so it needn't be nearer the real one than the gap without.", "r²SCAN+rVV10 can choose the wrong magnetic order, or give one to a crystal that really has none."], "structure": {"cell": {"a": 7.754, "c": 21.988}, "sites": [["Ag", "18f", 0.0027, 0.3617, 0.3703], ["Gd", "6c", 0, 0, 0.1668], ["Te", "18f", 0.0005, 0.6833, 0.4258]], "relaxed_in": "r²SCAN+rVV10", "starting_structure": "a calculated one, made by putting other elements into a structure from the Materials Project or the Crystallography Open Database and relaxing it with the learned potential PET-OMat"}, "values": {"filled_shells": {"Ag 4d": {"electrons_per_atom": 9.9, "centre_eV": -4.31, "lower_mark_eV": -5.1, "upper_mark_eV": -2.8}, "Gd 5d": {"electrons_per_atom": 2.0, "centre_eV": null, "lower_mark_eV": null, "upper_mark_eV": -1.1}, "Gd 4f": {"electrons_per_atom": 7.1, "centre_eV": -5.67, "lower_mark_eV": -5.7, "upper_mark_eV": -5.6}, "Te 5s": {"electrons_per_atom": 1.8, "centre_eV": -11.36, "lower_mark_eV": -11.7, "upper_mark_eV": -8.3}, "Te 5p": {"electrons_per_atom": 4.7, "centre_eV": -2.76, "lower_mark_eV": -5.1, "upper_mark_eV": -0.8}}, "shares_within_0.3_eV_of_the_valence_band_top_percent": {"Te 5p": 74, "Ag 4d": 14, "Gd 4f": 5, "Gd 5d": 3, "the rest": 3}, "shares_within_0.3_eV_of_the_conduction_band_bottom_percent": {"Gd 4f": 92, "Gd 5d": 4, "Te 5p": 1, "the rest": 2}, "shares_of_the_highest_filled_state_percent": {"Te 5p": 78, "Ag 4d": 13, "Gd 4f": 7, "the rest": 2}, "shares_of_the_lowest_empty_state_percent": {"Gd 4f": 81, "Gd 5d": 12, "Te 5p": 2, "Ag 4d": 1, "the rest": 5}}, "ground_state": {"method": "r²SCAN+rVV10", "program": "our DFT code", "energy_above_hull_meV_per_atom": 1, "magnetic_order": "antiferromagnetic"}, "notes_on_the_results": {"notes": ["Part of Gd 5d lies far down, among the s bands, which pull its lower mark down to −9.4 eV, and can pull its centre too, which comes out at −3.15 eV, so neither is given as a value."]}, "run_times": {"this_property": ["Our DFT code, r²SCAN+rVV10 single point with density of states (14 atoms, 4×4×4 k-mesh, 9×9×9 k-mesh for the density of states, spin-polarised): 1.8 min on 16 vCPUs (AMD EPYC)."]}}